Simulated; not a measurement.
{"film": "amorphous In–Zn oxide (In:Zn = 1:5)", "defect": "one added H", "method": "Plane-wave PAW DFT in VASP 6.6.1, with the potentials In_d, Ga_d_GW, Zn, O and H, at 450 eV, in a periodic amorphous cell of about 72 metal atoms, made self-consistent at the one k-point (¼, ¼, ¼). Each run begins with a rough one in PBEsol, which in a charged cell gives a BRMIX warning, as it starts from neutral atoms. Every run is a single point at a structure that r²SCAN relaxed in our DFT code, in a cell that a learned potential had quenched. A defect's structure is a minimum from a search about one site. It needn't be the lowest there, nor its charge the stable one. The cell has one defect for about 100 O, and a uniform background cancels any charge. Its O are matched to the perfect film's by the least movement, which also names any vacant site, and a distance from the defect is from the nearest of that site and its H. The O K edge is the absorption of X-rays by one O's 1s electron, in the dipole approximation, as the mean of three polarisations. The cell is made self-consistent, without spin, with a whole 1s electron or half of one taken from that O and from the cell, in the meta-GGA r²SCAN or LAK. With that density held, the empty levels are found at four special k-points. A line's energy is its level, plus the cost in total energy of the whole hole in the same functional, plus one constant for each method, which puts crystalline ZnO's highest peak at 537.6 eV, the median of seven published spectra, which span 1.1 eV. Lines are Gaussians, 1 eV wide at half height, and there are no vibrations or excitations of a second electron. Everything is for 528 to 548 eV. The edge is where the cross-section first reaches 0.25 Mb, the mean energy is weighted by it, and a peak is a maximum that stands out by 3% of the highest. An initial-state shift is the depth of r²SCAN's 1s level with no hole, less the mean in the perfect cell. For that, the levels of the half of the atoms that lie furthest from the defect are aligned with the perfect cell's. The O is the hydroxyl's, or at a vacancy the one within 4 Å whose level the vacancy changes most, up or down. It's compared with the O at the same site of the perfect film. A film's spectrum would be the mean over all its O. The initial-state shifts aren't corrected for the charged defect's periodic images or background. In, Ga and Zn count as bonded to O within 2.65, 2.35 and 2.5 Å, and to H within 2.45, 2.2 and 2.25, and H to O within 1.3.", "film's_making": "The film is modelled by 6 cubic, periodic and stoichiometric cells of 150 atoms, with no surface and no hydrogen of their own. A learned potential cooled each from a melt, at 30 K/ps from 1,900 to 700 K, at no pressure. Most compositions were cooled more slowly, but those like this one then tend to crystallise. 2 more of this film's cells were dropped for beginning to crystallise. r²SCAN relaxed the cells to zero pressure, though a cube keeps a shear stress of about 1 GPa, and aged them: it put a vacancy (neutral, and +2) or a proton at each O, or a hydride beside each metal atom, relaxed, undid that and relaxed again, and kept any form that was over 0.04 eV lower with no O–O or metal–metal bond. A wider search can still find lower ones. A sputtered or ALD film isn't made so, and its structure may differ.", "known_errors": "At three sites in r²SCAN with a whole hole, a 3×3×3 mesh in place of the four k-points changed the cross-section by 1% on average, and moved the edge and peaks by at most 0.1 eV, though a faint peak can come or go. No larger cell was tried, and no second code has repeated a spectrum.", "lab_check": "Six measured peaks of crystalline β-Ga₂O₃, In₂O₃ and Mg(OH)₂ were compared with our nearest ones. On the scale that we had fixed beforehand, from the highest peaks of ZnO and MgO, r²SCAN's with a whole hole were 1.0 eV off on average, or 30% of the peaks' spacing, which misses our bar of 15%. That matched different peaks of MgO, so after seeing the spectra we set the scale here on ZnO alone. On it the miss is 0.5 eV (15%) with a whole hole in either functional, which is no fresh test. Half a hole does as well on the oxides, but gives no separate first peak in the hydroxide. The heights weren't checked, and we found no measured spectrum of a film like these or of a defect.", "series": "O K edges: added H atoms in amorphous In–Zn oxide (In:Zn = 1:5)", "cell": {"name": "cell 1, site 148", "atoms_with_no_defect": "In12 Zn60 O78", "side_Å": 12.31, "film's_density_g/cm³": 5.92}, "charge": "+1", "hydrogen_is": "a hydroxyl", "atoms_within_4_Å_of_the_defect_or_described_below,_by_their_numbers_in_this_cell,_xyz_in_Å": "H 150: 0.00 0.00 0.00; O 92: -0.35 0.77 -0.48; O 109: 0.54 -1.12 1.67; Zn 44: -1.30 -1.72 1.09; Zn 22: 0.35 2.45 0.42; Zn 52: 1.31 0.55 2.14; Zn 65: -0.02 0.90 -2.41; Zn 59: -2.39 1.18 -0.17; O 121: 1.59 -0.83 -1.99; O 122: -2.28 -0.08 1.45; Zn 57: -0.05 -2.14 -1.70; O 115: 2.24 1.63 0.57; Zn 14: 2.08 -1.97 0.79; In 5: 2.89 0.50 -1.05; O 119: 0.07 1.99 2.50; O 105: -1.78 -2.60 -0.58; O 146: -0.76 -0.76 -3.14; O 74: -1.60 3.05 0.19; O 148: 1.14 -3.25 -0.41; Zn 35: -1.71 1.01 2.97; O 88: 1.81 1.82 -2.79; O 137: 3.65 -1.05 0.15; O 136: -3.15 0.88 -2.06; Zn 62: -0.24 -1.61 3.55; O 80: -1.01 2.66 -2.69", "about_this_form": ["A wider search in r²SCAN has since found a lower form at this site and charge.", "The film doesn't go back once this defect is undone, so its changes include a lasting rearrangement."], "O": "atom 92", "is": "a hydroxyl's O", "neighbours_(and_how_many_O_each_metal_has)": "Zn at 1.97 Å (5 O), Zn at 2.03 Å (5 O), Zn at 2.10 Å (5 O); H at 0.969 Å", "from_the_defect_Å": 0.97, "in_the_perfect_film": "Zn at 1.92 Å (4 O), Zn at 1.99 Å (5 O), Zn at 2.09 Å (5 O), Zn at 2.12 Å (5 O)", "moved_from_there_Å": 0.2, "initial-state_shift_in_r²SCAN_eV": 0.5, "of_which_the_change_from_the_perfect_film_eV": 1.03, "absorption_in_the_perfect_film": {"cross-section_in_Mb_at_every_0.5_eV_from_528_eV": {"r²SCAN, whole hole": "0.00 0.00 0.00 0.00 0.01 0.04 0.09 0.16 0.23 0.30 0.46 0.79 1.14 1.18 1.02 0.91 0.91 0.93 0.89 0.85 0.80 0.70 0.59 0.52 0.48 0.46 0.43 0.38 0.34 0.35 0.38 0.39 0.38 0.36 0.36 0.33 0.31 0.31 0.34 0.34 0.33", "r²SCAN, half a hole": "0.00 0.00 0.00 0.02 0.05 0.09 0.15 0.20 0.23 0.29 0.46 0.75 1.03 1.08 1.01 1.03 1.10 1.10 1.09 1.11 1.05 0.90 0.78 0.69 0.67 0.64 0.56 0.48 0.45 0.46 0.49 0.47 0.44 0.43 0.41 0.37 0.36 0.39 0.39 0.37 0.37", "LAK, whole hole": "0.00 0.00 0.00 0.00 0.01 0.04 0.10 0.17 0.23 0.31 0.48 0.81 1.12 1.14 0.99 0.86 0.87 0.89 0.85 0.81 0.76 0.67 0.57 0.50 0.46 0.45 0.43 0.38 0.34 0.34 0.37 0.38 0.36 0.35 0.34 0.32 0.30 0.31 0.34 0.33 0.32"}, "peaks_in_eV_(and_Mb)": {"r²SCAN, whole hole": "534.3 (1.21), 543.5 (0.39)", "r²SCAN, half a hole": "534.3 (1.09), 536.1 (1.11), 543.1 (0.49)", "LAK, whole hole": "534.2 (1.17), 536.3 (0.89), 543.4 (0.38)"}, "edge_eV": {"r²SCAN, whole hole": 532.15, "r²SCAN, half a hole": 532.22, "LAK, whole hole": 532.14}, "mean_energy_eV": {"r²SCAN, whole hole": 538.36, "r²SCAN, half a hole": 538.58, "LAK, whole hole": 538.33}}, "absorption_with_the_defect": {"cross-section_in_Mb_at_every_0.5_eV_from_528_eV": {"r²SCAN, whole hole": "0.00 0.00 0.00 0.00 0.00 0.00 0.00 0.01 0.02 0.06 0.14 0.27 0.43 0.58 0.64 0.74 0.93 1.02 0.97 0.99 1.19 1.42 1.34 1.01 0.72 0.59 0.56 0.56 0.56 0.55 0.52 0.49 0.47 0.45 0.41 0.38 0.35 0.37 0.39 0.40 0.40", "r²SCAN, half a hole": "0.00 0.00 0.00 0.00 0.00 0.00 0.00 0.01 0.03 0.07 0.12 0.18 0.26 0.39 0.51 0.62 0.72 0.75 0.74 0.83 1.07 1.38 1.60 1.41 1.06 0.88 0.81 0.79 0.75 0.70 0.68 0.70 0.69 0.60 0.53 0.46 0.44 0.45 0.48 0.49 0.47", "LAK, whole hole": "0.00 0.00 0.00 0.00 0.00 0.00 0.00 0.01 0.02 0.06 0.14 0.28 0.45 0.59 0.64 0.70 0.90 1.02 1.00 0.98 1.12 1.35 1.31 1.02 0.74 0.58 0.53 0.53 0.54 0.54 0.52 0.48 0.46 0.45 0.41 0.37 0.35 0.35 0.38 0.39 0.40"}, "peaks_in_eV_(and_Mb)": {"r²SCAN, whole hole": "536.4 (1.02), 538.6 (1.44)", "r²SCAN, half a hole": "539.0 (1.60)", "LAK, whole hole": "536.6 (1.03), 538.7 (1.38)"}, "edge_eV": {"r²SCAN, whole hole": 533.43, "r²SCAN, half a hole": 533.96, "LAK, whole hole": 533.41}, "mean_energy_eV": {"r²SCAN, whole hole": 539.63, "r²SCAN, half a hole": 540.33, "LAK, whole hole": 539.61}}, "change_from_the_perfect_film_eV": {"edge": {"r²SCAN, whole hole": 1.28, "r²SCAN, half a hole": 1.74, "LAK, whole hole": 1.26}, "mean energy": {"r²SCAN, whole hole": 1.27, "r²SCAN, half a hole": 1.75, "LAK, whole hole": 1.28}}, "run_times": ["r²SCAN ground state, with core levels and field gradients, in VASP, 2 runs (150 to 151 atoms): 469 to 479 s each on 16 vCPUs (AMD EPYC).", "r²SCAN single point with a core hole, and its absorption at that density, in VASP, 2 runs (150 to 151 atoms): 1,310 to 1,631 s each on 16 vCPUs (AMD EPYC).", "r²SCAN single point with half a core hole, and its absorption at that density, in VASP, 2 runs (150 to 151 atoms): 1,586 to 1,625 s each on 16 vCPUs (AMD EPYC, Intel Xeon).", "LAK single point with a core hole, and its absorption at that density, in VASP, 2 runs (150 to 151 atoms): 1,259 to 1,343 s each on 16 vCPUs (AMD EPYC, Intel Xeon).", "LAK ground state, with core levels and field gradients, in VASP, 2 runs (150 to 151 atoms): 367 to 378 s each on 16 vCPUs (AMD EPYC)."]}